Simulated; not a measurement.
{"formula": "PdSe2O5", "space_group": "C2/c", "property": "band gap under pressure", "method": {"name": "r²SCAN+rVV10, from cells of slightly less and more volume with the shape and atoms relaxed, at 0 K", "program": "dft", "known_error": "In our tests of r²SCAN on nine mostly stiff crystals without moments, the gap's dE/d ln V was on average 1.0 eV from the measured one and its dE/dP 7 meV per GPa, though a soft crystal's error per GPa can be many times that."}, "notes": ["Its molecules, chains or layers are only weakly bound to one another, so the modulus, and any slope per GPa, is rough.", "The remaining notes are on the crystal's structure and ground state.", "In our tests on compounds of Rh, Ir, Pd, Pt or Au with oxygen or a halogen, the gap in r²SCAN+rVV10 was typically 30 to 50% narrower than HSE06's, which may itself be too wide."], "structure": {"cell": {"a": 12.172, "b": 5.598, "c": 7.065, "beta": 107.59}, "sites": [["Pd", "4a", 0, 0, 0], ["Se", "8f", 0.1397, 0.4115, 0.3208], ["O", "4e", 0, 0.5509, 0.25], ["O", "8f", 0.1296, 0.2299, 0.1266], ["O", "8f", 0.1292, 0.2314, 0.5076]], "relaxed_in": "r²SCAN+rVV10", "starting_structure": "a measured one from the Crystallography Open Database"}, "values": {"gap_slope_with_pressure_meV_per_GPa": -39.4, "gap_slope_with_log_volume_eV": 1.1, "least_direct_gap_slope_with_log_volume_eV": 1.09, "hydrostatic_bulk_modulus_GPa": 27.9}, "ground_state": {"method": "r²SCAN+rVV10", "program": "dft", "energy_above_hull_meV_per_atom": 0, "band_gap_eV": 1.24, "magnetic_order": "none"}, "notes_on_the_results": {"notes": ["With 2% less and more volume (steps of 0.02 in ln V), and the shape and atoms relaxed, the pressure changes by +0.60 and −0.51 GPa, which is a bulk modulus of 27.9 GPa. Each 1% of volume changes a by 0.33%, b by 0.27% and c by 0.35%, and the angles too.", "The r²SCAN+rVV10 gap changes by −21 meV when squeezed and by +23 meV when stretched, so dE/d ln V is 1.10 eV and dE/dP is −39.4 meV per GPa.", "The gap stays direct, so the least direct gap has nearly the same slope."]}, "run_times": {"this_property": ["r²SCAN+rVV10 relaxation in a fixed cell, 9 runs (16 atoms, 200 k-points): from 9 s (1 step) to 22 s (5 steps) on 16 vCPUs (AMD EPYC), summing to 2.5 min.", "r²SCAN+rVV10 single point with band energies, 3 runs (16 atoms, 48 k-points): from 6 s to 9 s (both of those: bands at 48 k-points) on 16 vCPUs (AMD EPYC), summing to 23 s.", "Together these used 46 vCPU-minutes."]}}